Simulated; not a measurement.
{"formula": "Zr3Zn2In", "space_group": "P4/mmm", "property": "orbital make-up of the electronic states", "method": {"name": "r²SCAN, with Löwdin's projections of the states", "program": "our DFT code", "known_error": "In our tests on 61 crystals, our DFT code and VASP agreed within 0.05 eV on a centre and 1 point on a share nine times in ten, but another choice of orbitals often changes a share by 10 to 60% of itself, and typically moves a centre by 0.1 eV, or by 0.3 for an early metal's d and 0.7 for a metal's p."}, "notes": ["Our DFT code projects the states on free atoms' orbitals, made orthogonal by Löwdin's method, and our own script averages over energy, so counts and shares are approximate.", "A shell's centre is the mean energy of the middle 80% of its filled states, over all its element's atoms, and its marks are the means around their 10% and 90% points. Its count includes its share of the bonds, so a formally empty shell has one too.", "In our tests against measurement (in arXiv:1505.05245 and arXiv:2007.11150), r²SCAN put the d states of Zn and Cd 1.6 to 3.2 eV too high.", "Energies are from the Fermi level, and states are counted down to −17 eV. A shell may have gaps between its marks, so its centre is a mean and needn't be a level. Weight in a distant band can pull a mark far out, and the centre too.", "Densities of states are of both spins, and are converged to about 5%, except beside narrow peaks and in dips. Those at the Fermi level are averaged over about 0.1 eV, so beside a steep edge they take in its tail.", "The rest of the states lies in shells that aren't named, such as most elements' outer s, or in no orbital, as between the atoms. Most metals' empty p shells aren't projected on, so their neighbours' counts and shares take in part of that weight.", "These states are calculated without spin–orbit coupling, which would split In 5p."], "values": {"filled_shells": {"Zr 4d": {"electrons_per_atom": 3.4, "centre_eV": -1.62, "lower_mark_eV": -4.8, "upper_mark_eV": -0.3}, "Zn 3d": {"electrons_per_atom": 9.9, "centre_eV": -7.2, "lower_mark_eV": -7.4, "upper_mark_eV": -7.0}, "In 5s": {"electrons_per_atom": 1.1, "centre_eV": -6.23, "lower_mark_eV": -8.5, "upper_mark_eV": -3.1}, "In 5p": {"electrons_per_atom": 2.3, "centre_eV": -2.85, "lower_mark_eV": -6.6, "upper_mark_eV": -0.9}}, "states_at_the_fermi_level_per_eV_per_atom": 0.73, "mean_states_per_eV_per_atom_in_ranges_from_the_fermi_level": {"−1.5 to 0 eV": 0.79, "−0.3 to 0 eV": 0.65, "0 to 0.3 eV": 0.81, "0 to 1.5 eV": 0.56}, "shares_at_the_fermi_level_percent": {"Zr 4d": 81, "In 5p": 5, "Zn 3d": 1, "the rest": 13}, "states_at_the_fermi_level_per_eV_per_atom_of_its_element": {"Zr 4d": 1.18, "Zn 3d": 0.016, "In 5s": 0.01, "In 5p": 0.22}}, "structure": {"cell": {"a": 3.138, "c": 11.891}, "sites": [["Zr", "1a", 0, 0, 0], ["Zr", "2g", 0, 0, 0.3142], ["Zn", "2h", 0.5, 0.5, 0.1575], ["In", "1d", 0.5, 0.5, 0.5]], "relaxed_in": "r²SCAN", "starting_structure": "a guess, made by putting other elements into a known structure and scaling its cell"}, "ground_state": {"method": "r²SCAN", "program": "our DFT code", "energy_above_hull_meV_per_atom": 39, "magnetic_order": "none"}, "notes_on_the_results": {"notes": ["Within 1.5 eV of the Fermi level the density of states, per eV and atom and averaged over about 0.1 eV, is highest (1.00) at −0.55 eV. It stays above half of that from −2.63 to +0.78 eV, which reaches beyond those 1.5 eV. Within 1.5 eV of the Fermi level it is lowest (0.40) at +1.05 eV."]}, "run_times": {"this_property": ["Our DFT code, r²SCAN single point with density of states (6 atoms, 363 k-points, 2,646-point k-mesh for the density of states): 51 s on 4 vCPUs (Intel Xeon)."]}}